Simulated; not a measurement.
{"film": "PtSi", "face": "PtSi(011)", "precursor": "Pt(CH3)3Cp", "co_reactants": ["Si2H6"], "abbreviations": {"CpH": "cyclopentadiene, C5H6", "Cp": "cyclopentadienyl, C5H5"}, "about": "A calculated cycle of thermal atomic layer deposition (ALD), in growth on one face of the film itself, so it says nothing of nucleation on another material. Its values are calculated, and use a measurement only where they say so. The precursor and the process may never have been tried, and volatility wasn't calculated. * marks an adsorbed species, (g) a gas and (s) a solid. Formulas show which atoms are joined, and no multiple bonds.", "caveat": "In rev-vdW-DF2's tests of this slab with Cl, CO and an adatom, a finer k-mesh than the energies' moved an energy of adsorption by up to 0.02 eV (1.4%), and more held layers by 0.11 eV (9.7%), where the percentages are of those energies' mean size.", "series": ["Thermal ALD on PtSi(011) with Si2H6, in which the metal's precursor changes", "Thermal ALD on PtSi(011) from Pt(CH3)3Cp, in which the co-reactant changes", "Thermal ALD from Pt(CH3)3Cp and Si2H6, in which the film or its face changes"], "conditions": "Pt(CH3)3Cp at 10 Pa for 2 s, then Si2H6 at 100 Pa for 10 s, each followed by 5 s in vacuum.", "method": {"slab": "The slab was cut from the crystal at rev-vdW-DF2's lattice (a = 5.657, b = 3.626, c = 5.967 Å), and is 8.2 Å thick, with its lowest 50% of atoms held and Si outermost. In rev-vdW-DF2 it had the lowest surface energy of 37 endings of 9 low-index faces that aren't polar, each in its smallest cell, at chemical potentials midway between those of the film's equilibria with its two neighbouring solids.", "dft": "Plane-wave PAW DFT in our DFT code. Each adsorbed fragment and each step was calculated alone on a slab about 11 to 14 Å wide. Learned potentials proposed poses and paths, and rev-vdW-DF2 gave the structures and the adsorbates' harmonic vibrations. r²SCAN+rVV10, optB88-vdW and RPBE are single points on those. optB88-vdW is close kin to rev-vdW-DF2, so their agreement shows little. RPBE has no dispersion, and can leave a molecule unbound on those structures, which acts as a false barrier to its landing, so its kinetics means little for bulky precursors.", "network": "The steps were listed by rule: the loss of each ligand, the scissions of small fragments, chosen transfers of H and of ligands, and the ways to volatile products. A step outside that list may be faster. A metal complex or silane that any of our cycles doses is taken only in the pose in which it lands, even where a step makes it on the face. Some have a form that is lower by 0.2 to about 2 eV, so such a step can be far too slow. A larger ligand breaks down only by the one or two routes that a rough search with the learned potential PET-MAD found easiest, and takes H in one order. That choice matters: for one Ru precursor, adding other cycles' carbon fragments cut the growth 7 to 600 times, and the precursor's own deposition thousands of times.", "rates": "Harmonic transition-state theory, on the adsorbates' own modes less a saddle's lowest, with those under 50 cm⁻¹ raised to that, and ideal gases with their full entropy. There's no tunnelling, and equivalent paths count once. Diffusion and a molecule's landing in its adsorbed state are assumed to have no barrier. An atom joins or leaves a solid, with no barrier, as a bare adatom. On a flat face a lone one usually lies well above the solid, so the last ligand may leave more easily at a real step or island. A metal atom can also do so with one of the face's O, as at a kink, and in a further run with one halogen. Either can give etching, which may or may not be real. Where DFT's layers of a compound film's own elements, or of Al or Zn, gather into islands, atoms also pass straight between those and the solids, which can speed etching as well as growth, though a step's values are a lone adatom's. Other atoms first have to leave theirs.", "simulation": "Our own mean-field rate equations, with 15 sites a nm² and nothing fitted to measurements, ran from the clean face for up to 100 cycles. Residues can go on building up for thousands, so even a growth that isn't marked as still changing may later fall, or stop. By-products never return, one with a metal, Si or B but no C or H leaves no faster than its vapour pressure in that functional allows (where it isn't also a reactant, and the calculated solids and 100 Pa of O2 can make it up; RPBE's is often many powers of ten above the others', and can give false etching), and the face keeps its structure. In a cycle, residues stay on top and block the face, and a solid that their chemical potentials favour is only noted. The precursor was also run by itself, on the steps that all its cycles on this face share, and once more with its metal's carbides, nitrides, oxides and phosphides free to grow and one atomic layer of the film within reach. Any carbon of its own can also become graphite, with no barrier, in a third such run, and in no other. In those three its own O, and its N except on a nitride, are crowded as its other fragments are. No other solid has a surface of its own, so the model can miss the growth of an oxide that ends a real window. The cycles ended sooner only where they repeated exactly, or were very slow to integrate. Any others are marked as still changing if their deposit varied by over 5% plus 0.005 atoms a nm² in the last 30, unless they swing. A swing's mean can depend on the time steps. The metal and each calculated compound of the film's two elements can grow, with no barrier to nucleation or to mixing, though a bare metal atom reaches a compound only through its pure solid, and one atomic layer of the earlier film can react in each cycle, or in the whole of a reactant's run by itself. Many windows rest on that depth. Pt2Si3 is left out, as it's unstable to PtSi and Si at 300 °C in all four functionals. Si or B that nothing takes up stays adsorbed, so its dose limits itself by assumption. Bare foreign adatoms that are under 1e-20 a site name no solid, unless the face also holds islands of them, or bare carbon chains.", "crowding": "A fragment's binding weakens as in DFT's layers of it, or of one with the same two or more atoms other than H, and steeply beyond the densest, which a small cell can make too sharp for a large ligand. Any other, and NH3, is raised by the layer's spreading pressure times its van der Waals footprint, and if it's volatile by at most its binding. Any attraction in DFT's layers is left out, unless single atoms gather into islands. A gas with a calculated vapour pressure counts as volatile above 1e-4 Pa, a sharp switch that can itself start or stop the growth. Only this cycle's own layers lend their curves, so another cycle on this face may crowd the same fragment differently. A molecule that may lie on top of the layer takes almost no room, so one that evaporates slowly can pile up past a layer. A metal complex's saddle is raised as its reactants are, and any other by the mean of its two sides. There are no hydrogen bonds between unlike species, so NH3 and H2O are hindered too much. In 5678 of our rev-vdW-DF2 calculations of a fragment or a saddle in a layer of another, made after this rule was chosen, the mean rise was 0.52 eV, and 0.80 eV by this rule, whose mean error was 0.50 eV (77% of the rises' mean size). 40% of those layers were of O, CO, Cl or F, and 75% on pure metals. A full layer can jam, since a step's products need their whole size in it, which can give a false lack of growth. Growth can be very sensitive to those sizes: making one residue 7% smaller cut one cycle's a hundredfold, and giving fragments that differ only in H their own sizes, in place of one, moved some onsets by over 200 K, in several functionals alike. The model also assumes that H crowds only H, that bare metal atoms crowd only each other, that a co-reactant's own O, N, halogen, Si, B, Al or Zn species crowd only each other (but for O beside a halide or oxide precursor), and that all the rest crowd each other. In DFT's layers those groups do crowd each other. The assumption stands in for a real layer's defects and for reactions on top of it, so the groups' amounts can add up to more than a real face holds. One further run has a single group. Where a layer was calculated in two cells, and its lone fragment binds more strongly in the wider one than in the narrower, that gain is left out, as is any smaller repulsion."}, "checks_against_measurements": ["This model missed our pass mark against published processes (70% of each outcome right, and temperatures within 50 K, better than guessing their median and 75% in order). So did an earlier version, whose cases guided its changes. It ran at its own doses, on flat faces, and is fitted to no case, but wasn't built blind to any. Growth counted, self-limited or not, at any temperature that the paper tried, unless one foreign solid stayed favoured. The figures are rev-vdW-DF2's. Its new cases are too few for a pass. Of 6 processes that grew the metal, it grew it in 3, but all of those are just old cases with one more dose. In 6 that grew an oxide or a nitride, it grew no metal, but nothing else either. For 7 precursors, its temperatures of decomposition were a mean 219 K from the published ones (42% of the absolute temperature; +162 K with its sign), or 120 K (23%; +40 K) if their carbon can become graphite, against 85 K for guessing their median. Many of the published ones are only upper bounds, and one is disputed. On the old cases, which are no test of the changes, it grew the metal in 19 of the 24 that did (RPBE in 4, and rev-vdW-DF2 in 2 if every adsorbate crowds every other), and wrongly in 3 of the 11 that didn't. It was off by 78 K (16%; +58 K) in 18 lowest reported temperatures of growth, against 47 K for guessing, and by 267 K (50%; +255 K) in 8 of decomposition, or 126 K (24%; +37 K) with graphite, against 86 K. Temperatures outside 50 to 650 °C count as those ends, and without graphite 9 of the 15 precursors didn't decompose below 650 °C. Most of the processes that grew the metal burn the ligands of Ru, Rh or Ir, and none confirms the model's growth from a chloride, or of a silicide or an aluminide.", "Against the tabulated enthalpies of 26 whole reactions of 12 precursors (halides, carbonyls and RuO₄), for each molecule of precursor, the mean absolute error was 1.57 eV (47% of the mean size) in rev-vdW-DF2, 1.59 (47%) in r²SCAN+rVV10, 1.94 (57%) in optB88-vdW and 1.76 (52%) in RPBE. Every one was too far uphill in every method, so the methods' spread doesn't show this error. VASP repeated three of them in all but RPBE, and was a further 0.05 to 0.36 eV uphill (2% to 13% of the error). In rev-vdW-DF2, 93 differences between them of over 0.3 eV (5.1 on average) were 15% off, and 95% had the right sign. So rev-vdW-DF2 missed our pass mark (0.5 eV and 15%). For 3 that burn two precursors' ligands, the mean absolute error was 5.53 eV (8.9% of the mean size) in rev-vdW-DF2, 4.46 (7.1%) in r²SCAN+rVV10, 5.67 (9.1%) in optB88-vdW and 4.88 (7.8%) in RPBE. So rev-vdW-DF2 missed our pass mark (the same).", "Against 15 barriers of small molecules on Ru, Rh, Ir and NiAl, derived from measurements (three are those of functionals that match molecular beams, one of them RPBE), the mean absolute error was 0.41 eV (46% of the mean size) in rev-vdW-DF2, 0.50 (55%) in r²SCAN+rVV10, 0.35 (39%) in optB88-vdW and 0.16 (18%) in RPBE. On average rev-vdW-DF2 put the 7 from the gas 0.56 eV (77%) too low, the 5 splittings on the surface 0.29 eV (31%) too low and the 3 recombinations 0.28 eV (22%) too high. In rev-vdW-DF2, 29 differences between them of over 0.2 eV (0.87 on average) were 58% off, and 86% had the right sign. So rev-vdW-DF2 missed our pass mark (0.2 eV and 25%, with differences under 50% off and 85% right in sign). RPBE met it. Trends between faces are barely tested. No measured case had a halogen, a precursor or a large ligand, or was on Mo or a silicide.", "Against 9 binding energies of H, O and small molecules on Ru, Rh and Ir, derived from measurements, the mean absolute error was 0.33 eV (29% of the mean size) in rev-vdW-DF2, 0.49 (43%) in r²SCAN+rVV10, 0.33 (29%) in optB88-vdW and 0.29 (25%) in RPBE. In rev-vdW-DF2, all of them were too strong. RPBE's error is mostly that of NH₃ and two alkanes, which it binds too weakly or not at all. In rev-vdW-DF2, 7 differences between them of over 0.2 eV (0.61 on average) were 25% off, and 100% had the right sign. So rev-vdW-DF2 missed our pass mark (0.2 eV and 25%, with differences under 50% off and 85% right in sign). Trends between faces are barely tested. No measured case had a halogen, a precursor or a large ligand, or was on Mo or a compound."], "this_network": {"fragments": 68, "steps": {"with a saddle": 92, "with no saddle on their lowest proposed path": 3, "with an estimated top": 4}, "layers": 12}, "how_steps_are_given": "Each functional's list is the reaction energy and the barrier (electronic, in eV), and log10 of the rate constant per second at 200, 300 and 400 °C. All are for the bare face, and count from reactants that lie apart, so crowding changes them. A rate is the constant times each reactant's coverage, and a landing's is for one site at its dose's pressure. The bonds and the prefactor are rev-vdW-DF2's, and the prefactor goes with the electronic barrier at 300 °C. The lists of fastest steps rank only scissions, chosen transfers and desorption, and not additions or most other reverse steps, which may be faster.", "cycle": {"simulation": "rev-vdW-DF2's at 400 °C", "outcome": "no growth of PtSi, with solid C favoured", "route": "A closed route for one unit of film, which doesn't run at any useful rate. It's pieced together from the commonest steps in any of that simulation's cycles, with a preference for taking up a co-reactant and for ordinary by-products.", "net": {"reaction": "Pt(CH3)3Cp(g) + 1/2 Si2H6(g) → PtSi(s) + CpH(g) + 3/2 C2H4(g) + 5/2 H2(g)", "electronic energy, and free energy at 200, 300 and 400 °C with each gas at 1 bar, in eV": {"rev-vdW-DF2": [-1.37, -3.67, -4.08, -4.49], "r²SCAN+rVV10": [-1.19, -3.49, -3.9, -4.31], "optB88-vdW": [-1.28, -3.58, -3.99, -4.4], "RPBE": [-1.29, -3.6, -4.01, -4.42]}, "agreement": "The functionals agree on the sign at 300 °C, where they differ by up to 0.18 eV, or 5% of its mean size.", "by_other_methods": {"about": "Enthalpy at 298 K, partly from measurement. The gases and the solid's free atoms are in each method, in Gaussians, with rev-vdW-DF2's vibrations. The atoms condense by their elements' measured enthalpies of sublimation (CRC Handbook, 2000), and a compound forms from its elements in rev-vdW-DF2. It has no spin–orbit coupling, whose lowering of a heavy atom would put deposition further downhill. No rate or simulation uses it. Against the tabulated enthalpies of 12 reductions of gaseous halides and oxides by H₂, the mean absolute error was 0.46 eV (20% of the mean size) in ωB97M-V, 0.55 (23%) in ωB97M(2) and 0.35 (15%) in CCSD(T). So ωB97M-V missed our pass mark (0.5 eV and 15%). On the 26 reactions by which the slabs' methods were checked, the mean absolute error was 0.72 eV (21% of the mean size) in ωB97M-V, 0.85 (25%) in ωB97M(2) and 0.32 (9.4%) in CCSD(T). On the 3 that burn ligands, the mean absolute error was 1.68 eV (2.7% of the mean size) in ωB97M-V, 1.68 (2.7%) in ωB97M(2) and 0.32 (2.1%) in CCSD(T) (on the 1 that gave a value). No scored case had Rh or Ir.", "enthalpy_at_25_°C_eV": {"CCSD(T)": -1.84, "ωB97M-V": -2.07, "ωB97M(2)": -1.52}}}, "doses": [{"dose": "Pt(CH3)3Cp", "sum": "Pt(CH3)3Cp(g) + Si* → PtSi(s) + CpH(g) + 3/2 C2H4(g) + H2(g)", "steps": [{"step": "Pt(CH3)3Cp(g) → Pt(CH3)3(Cp)*", "rev-vdW-DF2": [-0.83, 0.0, 3.7, 3.6, 3.6], "r²SCAN+rVV10": [-1.06, 0.0, 3.7, 3.6, 3.6], "optB88-vdW": [-0.91, 0.0, 3.7, 3.6, 3.6], "RPBE": [0.12, 0.12, -3.1, -2.6, -2.3]}, {"step": "Pt(CH3)3(Cp)* → Pt(CH3)2(Cp)* + CH3*", "rev-vdW-DF2": [-2.98, 0.38, 8.5, 9.2, 9.6], "r²SCAN+rVV10": [-3.38, 0.42, 8.1, 8.8, 9.3], "optB88-vdW": [-2.93, 0.36, 8.8, 9.4, 9.8], "RPBE": [-2.26, 0.52, 7.0, 7.9, 8.6], "bonds_at_the_saddle": "Pt–C 2.32 Å", "log10_prefactor": 12.5}, {"step": "Pt(CH3)2(Cp)* → Pt(CH3)2* + (Cp)*", "rev-vdW-DF2": [-0.56, 0.25, 10.6, 11.0, 11.3], "r²SCAN+rVV10": [-0.66, 0.24, 10.7, 11.1, 11.4], "optB88-vdW": [-0.49, 0.28, 10.3, 10.7, 11.1], "RPBE": [-1.01, 0.26, 10.4, 10.9, 11.2], "bonds_at_the_saddle": "Pt–C 2.69 Å", "log10_prefactor": 13.2}, {"step": "Pt(CH3)2* → Pt(CH3)* + CH3*", "rev-vdW-DF2": [-0.85, 0.0, 12.8, 12.8, 12.8], "r²SCAN+rVV10": [-0.98, 0.0, 13.0, 13.1, 13.1], "optB88-vdW": [-0.86, 0.0, 13.0, 13.1, 13.0], "RPBE": [-0.94, 0.0, 13.0, 13.0, 13.0], "bonds_at_the_saddle": "Pt–C 3.02 Å", "log10_prefactor": 12.8}, {"step": "Pt(CH3)* → Pt* + CH3*", "rev-vdW-DF2": [-0.53, 0.36, 8.0, 8.7, 9.1], "r²SCAN+rVV10": [-0.62, 0.33, 8.4, 9.0, 9.4], "optB88-vdW": [-0.53, 0.32, 8.4, 9.0, 9.4], "RPBE": [-0.22, 0.46, 7.0, 7.8, 8.4], "bonds_at_the_saddle": "Pt–C 2.85 Å", "log10_prefactor": 11.8}, {"step": "CH3* → CH2* + H*", "times": "3", "rev-vdW-DF2": [0.87, 1.88, -6.5, -3.2, -0.9], "r²SCAN+rVV10": [0.83, 2.0, -7.8, -4.3, -1.8], "optB88-vdW": [0.9, 1.95, -7.2, -3.8, -1.4], "RPBE": [1.0, 2.07, -8.6, -4.9, -2.3], "bonds_at_the_saddle": "C–H 1.79 Å", "log10_prefactor": 13.3}, {"step": "(Cp)* + H* → CpH*", "rev-vdW-DF2": [-0.33, 1.12, 1.6, 3.6, 5.1], "r²SCAN+rVV10": [-0.27, 1.29, -0.2, 2.1, 3.8], "optB88-vdW": [-0.38, 1.12, 1.6, 3.7, 5.1], "RPBE": [-0.28, 1.11, 1.8, 3.8, 5.2], "bonds_at_the_saddle": "C–H 1.36 Å", "log10_prefactor": 13.5}, {"step": "CpH* → CpH(g)", "rev-vdW-DF2": [2.18, 2.18, -4.1, -0.2, 2.5], "r²SCAN+rVV10": [2.59, 2.59, -8.4, -3.8, -0.5], "optB88-vdW": [2.17, 2.17, -4.0, -0.1, 2.5], "RPBE": [1.18, 1.18, 6.6, 8.6, 10.0], "log10_prefactor": 19.0}, {"step": "2 CH2* → C2H4*", "times": "3/2", "rev-vdW-DF2": [-1.33, 0.98, 4.3, 6.1, 7.3], "r²SCAN+rVV10": [-1.36, 1.03, 3.7, 5.6, 6.9], "optB88-vdW": [-1.36, 0.9, 5.1, 6.7, 7.9], "RPBE": [-1.52, 0.82, 5.9, 7.4, 8.4], "bonds_at_the_saddle": "C–C 2.93 Å", "log10_prefactor": 14.6}, {"step": "C2H4* → C2H4(g)", "times": "3/2", "rev-vdW-DF2": [1.8, 1.8, -1.3, 1.9, 4.1], "r²SCAN+rVV10": [2.14, 2.14, -4.9, -1.1, 1.6], "optB88-vdW": [1.76, 1.76, -0.9, 2.2, 4.4], "RPBE": [1.32, 1.32, 3.8, 6.1, 7.7], "log10_prefactor": 17.7}, {"step": "2 H* → H2*", "rev-vdW-DF2": [1.23, 1.66, -3.5, -0.6, 1.4], "r²SCAN+rVV10": [1.59, 1.9, -6.1, -2.7, -0.3], "optB88-vdW": [1.2, 1.7, -4.0, -1.0, 1.1], "RPBE": [1.2, 1.7, -3.9, -0.9, 1.2], "bonds_at_the_saddle": "H–H 0.98 Å", "log10_prefactor": 14.0}, {"step": "H2* → H2(g)", "rev-vdW-DF2": [0.05, 0.05, 11.8, 11.7, 11.6], "r²SCAN+rVV10": [0.05, 0.05, 11.8, 11.8, 11.7], "optB88-vdW": [0.07, 0.07, 11.6, 11.5, 11.5], "RPBE": [-0.01, 0.0, 12.4, 12.3, 12.1], "log10_prefactor": 12.2}, {"step": "Pt* → Pt(s)", "reaction_energy_eV": {"rev-vdW-DF2": -0.51, "r²SCAN+rVV10": -0.51, "optB88-vdW": -0.49, "RPBE": -0.42}}, {"step": "Pt(s) + Si* → PtSi(s)", "reaction_energy_eV": {"rev-vdW-DF2": -1.54, "r²SCAN+rVV10": -1.6, "optB88-vdW": -1.52, "RPBE": -1.53}}]}, {"dose": "Si2H6", "sum": "1/2 Si2H6(g) → 3/2 H2(g) + Si*", "steps": [{"step": "Si2H6(g) → Si2H6*", "times": "1/2", "rev-vdW-DF2": [-0.35, 0.0, 5.0, 5.0, 4.9], "r²SCAN+rVV10": [-0.37, 0.0, 5.0, 5.0, 4.9], "optB88-vdW": [-0.44, 0.0, 5.0, 5.0, 4.9], "RPBE": [0.22, 0.22, 0.3, 1.0, 1.5]}, {"step": "Si2H6* → SiH3SiH2* + H*", "times": "1/2", "rev-vdW-DF2": [-1.4, 0.25, 9.8, 10.1, 10.4], "r²SCAN+rVV10": [-1.71, 0.18, 10.5, 10.7, 10.9], "optB88-vdW": [-1.34, 0.33, 9.0, 9.5, 9.8], "RPBE": [-1.36, 0.28, 9.5, 9.9, 10.2], "bonds_at_the_saddle": "Si–H 1.71 Å", "log10_prefactor": 12.3}, {"step": "SiH3SiH2* → SiH2* + SiH3*", "times": "1/2", "rev-vdW-DF2": [-0.44, 0.71, 5.1, 6.4, 7.4], "r²SCAN+rVV10": [-0.54, 0.79, 4.4, 5.8, 6.8], "optB88-vdW": [-0.37, 0.82, 4.1, 5.5, 6.6], "RPBE": [-0.27, 0.89, 3.3, 4.9, 6.1], "bonds_at_the_saddle": "Si–Si 2.64 Å", "log10_prefactor": 12.7}, {"step": "SiH3* → SiH2* + H*", "times": "1/2", "rev-vdW-DF2": [-0.28, 0.72, 4.3, 5.6, 6.5], "r²SCAN+rVV10": [-0.41, 0.74, 4.1, 5.4, 6.3], "optB88-vdW": [-0.21, 0.81, 3.4, 4.8, 5.8], "RPBE": [-0.11, 0.95, 1.8, 3.5, 4.7], "bonds_at_the_saddle": "Si–H 1.77 Å", "log10_prefactor": 11.9}, {"step": "SiH2* → SiH* + H*", "rev-vdW-DF2": [-0.39, 0.61, 7.3, 8.3, 9.0], "r²SCAN+rVV10": [-0.42, 0.65, 6.9, 8.0, 8.7], "optB88-vdW": [-0.35, 0.68, 6.6, 7.7, 8.5], "RPBE": [-0.4, 0.62, 7.3, 8.3, 9.0], "bonds_at_the_saddle": "Si–H 1.89 Å", "log10_prefactor": 13.7}, {"step": "SiH* → Si* + H*", "rev-vdW-DF2": [-0.32, 0.44, 9.1, 9.8, 10.3], "r²SCAN+rVV10": [-0.53, 0.49, 8.6, 9.4, 9.9], "optB88-vdW": [-0.29, 0.46, 8.8, 9.6, 10.1], "RPBE": [-0.44, 0.46, 8.8, 9.6, 10.1], "bonds_at_the_saddle": "Si–H 1.93 Å", "log10_prefactor": 13.6}, {"step": "2 H* → H2*", "times": "3/2", "values": "as above"}, {"step": "H2* → H2(g)", "times": "3/2", "values": "as above"}]}]}, "competing_reactions": {"fastest_steps_of_each_reactant_and_ligand": {"Pt(CH3)3(Cp)*": [{"step": "Pt(CH3)3(Cp)* → Pt(CH3)3Cp(g)", "rev-vdW-DF2": [0.83, 0.83, 9.7, 11.0, 11.9], "r²SCAN+rVV10": [1.06, 1.06, 7.2, 9.0, 10.2], "optB88-vdW": [0.91, 0.91, 8.8, 10.3, 11.3], "RPBE": [-0.12, 0.0, 13.0, 13.1, 13.1], "log10_prefactor": 18.3}, {"step": "Pt(CH3)3(Cp)* → Pt(CH3)2(Cp)* + CH3*", "values": "as above"}, {"step": "Pt(CH3)3(Cp)* → Pt(cyclo[CCHCHCHCH])(CH3)3* + H*", "rev-vdW-DF2": [-1.56, 0.64, 6.9, 7.9, 8.5], "r²SCAN+rVV10": [-1.93, 0.65, 6.9, 7.8, 8.5], "optB88-vdW": [-1.61, 0.68, 6.5, 7.5, 8.2], "RPBE": [-0.95, 0.96, 3.6, 5.1, 6.1], "bonds_at_the_saddle": "C–H 1.52 Å", "log10_prefactor": 13.5}], "Si2H6*": [{"step": "Si2H6* → Si2H6(g)", "rev-vdW-DF2": [0.35, 0.35, 11.6, 12.1, 12.4], "r²SCAN+rVV10": [0.37, 0.37, 11.4, 11.9, 12.2], "optB88-vdW": [0.44, 0.44, 10.6, 11.3, 11.7], "RPBE": [-0.22, 0.0, 13.0, 13.1, 13.1], "log10_prefactor": 15.2}, {"step": "Si2H6* → SiH3SiH2* + H*", "values": "as above"}, {"step": "Si2H6* → 2 SiH3*", "rev-vdW-DF2": [-1.56, 0.55, 6.4, 7.4, 8.1], "r²SCAN+rVV10": [-1.85, 0.48, 7.1, 8.0, 8.6], "optB88-vdW": [-1.5, 0.64, 5.4, 6.5, 7.4], "RPBE": [-1.53, 0.73, 4.5, 5.8, 6.7], "bonds_at_the_saddle": "Si–Si 2.54 Å", "log10_prefactor": 12.2}], "CH3*": [{"step": "CH3* → CH2* + H*", "values": "as above"}, {"step": "CH3* → CH3(g)", "rev-vdW-DF2": [3.03, 3.03, -14.7, -9.3, -5.6], "r²SCAN+rVV10": [3.08, 3.08, -15.2, -9.8, -6.0], "optB88-vdW": [2.99, 2.99, -14.3, -9.0, -5.3], "RPBE": [2.65, 2.65, -10.7, -6.0, -2.8], "log10_prefactor": 17.3}], "(Cp)*": [{"step": "(Cp)* → cyclo[CCHCHCHCH]* + H*", "note": "Its lowest proposed path had no saddle. Any further barrier is the height of a pose on that path over the lowest one.", "rev-vdW-DF2": [-0.09, 0.4, 2.7, 4.4], "r²SCAN+rVV10": [-0.19, 1.47, -0.6, 1.9, 3.7], "optB88-vdW": [-0.17, 1.36, 0.5, 2.8, 4.5], "RPBE": [-0.25, 1.22, 2.0, 4.1, 5.5], "log10_prefactor": 14.8}, {"step": "(Cp)* → CHCHCHCHCH*", "rev-vdW-DF2": [0.3, 1.79, -4.5, -1.2, 1.1], "r²SCAN+rVV10": [0.24, 1.89, -5.5, -2.1, 0.4], "optB88-vdW": [0.15, 1.66, -3.1, -0.1, 2.0], "RPBE": [0.26, 1.69, -3.4, -0.3, 1.8], "bonds_at_the_saddle": "C–C 2.33 Å", "log10_prefactor": 14.5}]}, "the_precursor_alone": {"about": "One dose and purge of the precursor on the clean face at 400 °C, in rev-vdW-DF2's simulation.", "gases_given_off_less_taken_up_per_nm2": {"H2(g)": 1.2, "Pt(CH3)3Cp(g)": -1.1, "C2H4(g)": 0.39, "CpH(g)": 0.13}, "left_on_each_nm2": {"CH3*": 2.6, "cyclo[CCCHCHCH]*": 1.0, "H*": 0.15}, "one_of_its_routes": "5 PtSi(s) + Pt(CH3)3Cp(g) → Pt6Si5(s) + cyclo[CCCHCHCH]* + H2(g) + 3 CH3*", "steps": [{"step": "Pt(CH3)3Cp(g) → Pt(CH3)3(Cp)*", "values": "as above"}, {"step": "Pt(CH3)3(Cp)* → Pt(CH3)2(Cp)* + CH3*", "values": "as above"}, {"step": "Pt(CH3)2(Cp)* → Pt(CH3)2* + (Cp)*", "values": "as above"}, {"step": "(Cp)* → cyclo[CCHCHCHCH]* + H*", "values": "as above"}, {"step": "cyclo[CCHCHCHCH]* → cyclo[CCCHCHCH]* + H*", "rev-vdW-DF2": [0.07, 1.33, 0.5, 2.7, 4.2], "r²SCAN+rVV10": [-0.05, 1.39, -0.2, 2.1, 3.8], "optB88-vdW": [0.07, 1.39, -0.2, 2.1, 3.8], "RPBE": [-0.06, 1.26, 1.1, 3.2, 4.7], "bonds_at_the_saddle": "C–H 1.62 Å", "log10_prefactor": 14.3}, {"step": "Pt(CH3)2* → Pt(CH3)* + CH3*", "values": "as above"}, {"step": "Pt(CH3)* → Pt* + CH3*", "values": "as above"}, {"step": "2 H* → H2*", "values": "as above"}, {"step": "H2* → H2(g)", "values": "as above"}, {"step": "Pt* → Pt(s)", "values": "as above"}, {"step": "6 PtSi(s) → Pt6Si5(s) + Si*", "reaction_energy_eV": {"rev-vdW-DF2": 0.8, "r²SCAN+rVV10": 0.7, "optB88-vdW": 0.73, "RPBE": 0.7}}, {"step": "Pt(s) + Si* → PtSi(s)", "values": "as above"}]}, "by_thermodynamics": {"about": "Each reactant's most favourable overall reaction by itself or with the film, whatever its rate, among the calculated solids and this network's gases, by rev-vdW-DF2's free energy at 300 °C.", "Pt(CH3)3Cp": {"reaction": "PtSi(s) + Pt(CH3)3Cp(g) → Pt2Si(s) + 9/2 C(s) + 7/2 CH4(g)", "electronic energy, and free energy at 200, 300 and 400 °C with each gas at 1 bar, in eV": {"rev-vdW-DF2": [-5.64, -6.93, -7.18, -7.41], "r²SCAN+rVV10": [-5.93, -7.22, -7.47, -7.7], "optB88-vdW": [-5.72, -7.01, -7.25, -7.49], "RPBE": [-5.15, -6.45, -6.69, -6.92]}, "agreement": "The functionals agree on the sign at 300 °C, where they differ by up to 0.78 eV, or 11% of its mean size."}, "Si2H6": {"reaction": "Si2H6(g) → 2 Si(s) + 3 H2(g)", "electronic energy, and free energy at 200, 300 and 400 °C with each gas at 1 bar, in eV": {"rev-vdW-DF2": [-0.58, -1.56, -1.74, -1.92], "r²SCAN+rVV10": [-0.48, -1.46, -1.64, -1.82], "optB88-vdW": [-0.52, -1.49, -1.67, -1.86], "RPBE": [-0.12, -1.1, -1.28, -1.46]}, "agreement": "The functionals agree on the sign at 300 °C, where they differ by up to 0.46 eV, or 29% of its mean size."}}, "decomposition_in_the_gas": {"method": "Single points in Gaussian bases in our DFT code, on PBE0-D3(BJ) structures, for the single steps that a search with the learned potential OrbMol-v2 found likeliest. Saddles have transition-state theory's rates, and bonds that break without one a ceiling, from rejoining at every collision. The rates are for 10 Pa of the vapour in 100 Pa of N2, and are forward ones alone, so less is lost where the products rejoin. Surfaces, chains and routes of several steps aren't counted, and can be far faster. Against 5 measured rates of silanes' and aluminium alkyls' eliminations at high pressure, the rates were off by a mean factor of 18.1 in ωB97M-V, 19.8 in PBE0-D3(BJ) and 86.0 in r²SCAN-D4. As free-energy barriers, in ωB97M-V, 8 differences between them of over 0.2 eV (0.68 on average) were 29% off, and 100% had the right sign. So ωB97M-V missed our pass mark (tenfold, with differences under 50% off and 85% right in sign). No transition metal's rate was checked, nor the slowing at low pressure. These rates aren't in the simulation.", "Pt(CH3)3Cp": {"fastest_at_400_°C": "Pt(CH3)3Cp → Pt(CH3)2Cp + CH3", "doubts": ["The total lacks Pt(CH3)3Cp → Pt(cyclo[CCHCHCHCH])(CH3)2 + CH4, which has no rate but may be faster."], "log10 of a ceiling on the calculated channels' forward rate per second at 200, 300 and 400 °C": {"ωB97M-V": [-4.9, -0.8, 2.1], "PBE0-D3(BJ)": [-4.5, -0.5, 2.4], "r²SCAN-D4": [-3.4, 0.5, 3.2], "ωB97M(2)": [-6.5, -2.1, 1.0], "CCSD(T)": [-6.0, -1.7, 1.3]}}, "Si2H6": {"fastest_at_400_°C": "Si2H6 → SiH4 + SiH2", "doubts": ["Some of these results are doubtful; see the notes after them."], "log10 of the calculated channels' forward rate per second at 200, 300 and 400 °C": {"ωB97M-V": [-7.6, -3.8, -1.2], "PBE0-D3(BJ)": [-9.8, -5.4, -2.5], "r²SCAN-D4": [-9.9, -5.5, -2.6], "ωB97M(2)": [-8.0, -4.1, -1.5], "CCSD(T)": [-8.0, -4.1, -1.5]}, "notes_on_the_results": {"doubts": ["This molecule is one of the check's. At 327 °C and high pressure, ωB97M-V's rate for single molecules is 25 times too fast."]}}}}, "simulated_growth": {"about": "Simulated every 25 °C. Growth is the metal's atoms a nm² in the last cycle, and counts from 0.15. It's unlimited, as in chemical vapour deposition, if it's over 30 or if a dose of the precursor by itself still deposits over a quarter as much after 200 to 1,900 s of it, on the shared steps, which lack any traps or routes that this cycle's add. That deposit may then still be changing, by tenfold or more. What one reactant deposits otherwise is named at about that share, and etching is a net loss of the metal. Such rates assume an endless supply of gas. Self-limited growth needn't be saturated, since the cycle may clear the residues that stop a reactant by itself. A window is where growth is self-limited, the metal's share of the deposit is within 9 at.% of the film's, the precursor doesn't go on depositing with its residues, and no foreign solid is named. One is named only if it's favoured at the end of every dose (in unlimited growth, of the precursor's), among the elements and the incomplete set of compounds, nearly all binary, that were calculated. The face also has to hold over one atom a nm² of each of its foreign elements, even if only in whole ligands, so a solid may be favoured within a window too. Of several, the one that gains most for each of its atoms is named, though another may be more stable. All four functionals put every checked deposition from a halide, a carbonyl or RuO4 too far uphill, by about half of its enthalpy's mean size, so a lack of growth, or etching, may be false even where they agree.", "doubt": "The precursor's carbon has no sink in the model's main runs, so any that stays shuts the face, and limits the growth by assumption. A lack of deposition by the precursor alone, or a window's upper end, is therefore no sign that it's stable. In the other limit, if its carbon can also become graphite with no barrier, which may be too easy, the precursor alone first goes on depositing at 650 °C in rev-vdW-DF2. Only bare C atoms and chains become graphite, so any other fragments can jam the face, and delay that by over 100 K. Near or below the simulated amounts of Si*, DFT's layers rebuild the face or react, so their saturation is unsure, and a real face may go on reacting.", "rev-vdW-DF2": {"outcomes": {"50 to 175 °C": "no growth of PtSi", "200 to 650 °C": "no growth of PtSi, with solid C favoured"}, "°C": [100, 150, 200, 250, 300, 350, 400], "Pt in a cycle": [0, 0, 0, 0, 0.0081, 0.0091, 0.0083], "Si in a cycle": [0, 0, 0, 0, 0.0081, 0.0091, 0.0083], "Pt from the precursor alone, with no sink for its carbon": [0, 0, 0, 0, 0, 0.016, 0.0087], "Pt from the precursor alone, if its residues can form solids, and its carbon graphite, with no barrier": [0, 0, 0, 0, 0, 0.016, 0.0087], "still_changing_in_the_last_cycle": "350 and 500 to 575 °C", "C left in broken ligands by its first dose": [0.9, 2.4, 4.0, 4.4, 4.6, 4.6, 5.0], "at_400_°C_where_the_cycles_give_no_growth": {"left_on_each_nm2": {"Si*": 16, "cyclo[CCCHCHCH]*": 3.2}, "most_limiting_step": "The face is still slowly filling with C, of which the doses remove less than they bring."}}, "r²SCAN+rVV10": {"outcomes": {"50 to 200 °C": "no growth of PtSi", "225 to 300 °C": "no growth of PtSi, with solid SiC favoured", "325 to 650 °C": "no growth of PtSi, with solid C favoured"}, "°C": [100, 150, 200, 250, 300, 350, 400], "Pt in a cycle": [0, 0, 0, 0, 0, 0.019, 0], "Si in a cycle": [0, 0, 0, 0, 0, 0.019, 0], "Pt from the precursor alone, with no sink for its carbon": [0, 0, 0, 0, 0, 0.013, 0.022], "Pt from the precursor alone, if its residues can form solids, and its carbon graphite, with no barrier": [0, 0, 0, 0, 0, 0.013, 0.022], "still_changing_in_the_last_cycle": "400 to 425 °C", "C left in broken ligands by its first dose": [2.5, 4.2, 5.8, 5.3, 5.0, 5.1, 5.2], "at_400_°C_where_the_cycles_give_no_growth": {"left_on_each_nm2": {"Si*": 16, "cyclo[CCCHCHCH]*": 3.8, "H*": 0.15}, "most_limiting_step": "The face is still slowly filling with C, of which the doses remove less than they bring."}}, "optB88-vdW": {"outcomes": {"50 to 200 °C": "no growth of PtSi", "225 to 650 °C": "no growth of PtSi, with solid C favoured"}, "°C": [100, 150, 200, 250, 300, 350, 400], "Pt in a cycle": [0, 0, 0, 0, 0.0084, 0.021, 0.0071], "Si in a cycle": [0, 0, 0, 0, 0.0084, 0.021, 0.0071], "Pt from the precursor alone, with no sink for its carbon": [0, 0, 0, 0, 0, 0.021, 0.0077], "Pt from the precursor alone, if its residues can form solids, and its carbon graphite, with no barrier": [0, 0, 0, 0, 0, 0.021, 0.0077], "still_changing_in_the_last_cycle": "350 and 525 to 650 °C", "earlier_cycles_that_did_grow_where_the_last_doesn't,_if_ten_or_more": {"400 °C": 13}, "C left in broken ligands by its first dose": [2.2, 3.8, 4.7, 4.9, 4.9, 5.0, 5.5], "at_400_°C_where_the_cycles_give_no_growth": {"left_on_each_nm2": {"Si*": 16, "cyclo[CCCHCHCH]*": 4.4}, "most_limiting_step": "The face is still slowly filling with C, of which the doses remove less than they bring."}}, "RPBE": {"outcomes": {"50 to 650 °C": "no growth of PtSi"}, "°C": [100, 150, 200, 250, 300, 350, 400], "Pt in a cycle": [0, 0, 0, 0, 0, 0, 0], "Si in a cycle": [0, 0, 0, 0, 0, 0, 0], "Pt from the precursor alone, with no sink for its carbon": [0, 0, 0, 0, 0, 0, 0], "Pt from the precursor alone, if its residues can form solids, and its carbon graphite, with no barrier": [0, 0, 0, 0, 0, 0, 0], "C left in broken ligands by its first dose": [0, 0, 0, 0, 0, 0, 0], "at_400_°C_where_the_cycles_give_no_growth": {"left_on_each_nm2": {"Si*": 11}, "most_limiting_step": "Pt(CH3)3(Cp)* → Pt(CH3)2(Cp)* + CH3*, in the dose and purge of Pt(CH3)3Cp. Its barrier on the bare face is 0.52 eV. Made ten times faster both ways, it raises the growth a few cycles later from 6.3e-06 to 4.2e-05, the most of 14 tried that pile up no residue. Over the last 20 of 200 more cycles the mean growth is 4.2e-05 with that haste, and 6.3e-06 without."}}, "rev-vdW-DF2, if every adsorbate crowds every other": {"50 to 225 °C": "no growth of PtSi", "250 to 325 °C": "no growth of PtSi, with solid C favoured", "350 to 650 °C": "no growth of PtSi"}}, "one_simulated_cycle": {"about": "Cycle 100 of rev-vdW-DF2's simulation at 400 °C, on each nm². Only the largest amounts are given.", "doses": [{"dose": "Pt(CH3)3Cp", "gases_given_off_less_taken_up": {"H2(g)": 0.012, "Pt(CH3)3Cp(g)": -0.0083, "C2H4(g)": 0.0077}, "left_after_its_purge": {"Si*": 16, "cyclo[CCCHCHCH]*": 3.2}, "change_in_solids": {}}, {"dose": "Si2H6", "gases_given_off_less_taken_up": {"H2(g)": 0.021}, "left_after_its_purge": {"Si*": 16, "cyclo[CCCHCHCH]*": 3.2}, "change_in_solids": {}}], "atoms_still_piling_up_in_each_cycle": {"C": 0.04, "H": 0.024}}, "simulated_window_up_to_400_°C": {"rev-vdW-DF2": "none", "r²SCAN+rVV10": "none", "optB88-vdW": "none", "RPBE": "none", "agreement": "No functional has one.", "rev-vdW-DF2, if every adsorbate crowds every other": "none"}}